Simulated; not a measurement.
{"material": "amorphous La₀.₉B₀.₁O₁.₅ on GaN", "family": "amorphous insulators on GaN and silicon carbide", "design": {"channel": "GaN", "host": "La", "guest": "B", "share": 0.1, "nitrogen": 0}, "what": "one periodic stack of amorphous La₀.₉B₀.₁O₁.₅ and GaN(0001), with two interfaces", "formula": "Ga120La36B4H18N120O69", "method": "Quenched from the melt with the learned potential PET-MAD, and partly relaxed in r²SCAN with the channel's inner planes held. The barriers use this stack's line-up, HSE06 edges for the channel, and dielectric-dependent PBE0 edges for the vibrating glass. The channel is two mirrored halves, whose backs are capped with hydrogen and face each other across a gap.", "check_against_measurements": {"summary": "Barriers for holes were compared with 18 photoemission values from three groups, mostly of simple oxides on GaN. A change of insulator within one group's values was 0.63 eV off, against 1.03 eV for predicting no change, but among the metal oxides alone it was hardly better than predicting no change. Barriers for electrons failed the same check (1.6 eV off, no better than no change), and oxynitrides, the interface's own dipole and the other properties are unchecked.", "properties": {"barrier for holes": {"bar": "missed, with an error in a change of 0.63 eV, where 0.5 was allowed and predicting no change gives 1.03", "least_change_taken_as_resolved": "0.65 eV"}}, "failed": {"barrier for electrons": "an error in a change of 1.63 eV, against a bar of 0.50 and 1.60 for predicting no change"}}, "known_limit": "Against 12 measured cases on GaN and SiC, ten of this method's conduction edges were within about 0.8 eV, as often high as low. MgO's was about 3 eV too low, and that of an oxide of Al and Ti 1.5 eV too high. So a change in the barrier for electrons between insulators was no better than predicting none.", "caveats": ["By our own rule, a cell is partly crystallised if its cations' strongest Bragg peak is over half a perfect crystal's. Glassy ones have 0.15 to 0.4 of it, and some lie between.", "The hybrid's gaps of these glasses can miss those of real films by about 2 eV either way. Silica's is 9.9 eV against a measured 8.9 (Afanas'ev and Stesmans, 2000), and MgO's barriers on GaN are 2.3 eV for holes and 0.1 for electrons, against a measured 1.2 and 2.8 (Supardan and colleagues, 2019)."], "against_photoemission": "This very pair wasn't compared. In the check's La₂O₃ on GaN, the barrier for holes is 0.97 eV below one group's measured value. This design may miss by another amount.", "quench_ps": 13.8, "partly_crystallised": false, "strongest_bragg_peak_of_the_cations": 0.224, "barriers_ev": {"electrons": 1.42, "holes": 0.565}, "r2scan_gap_at_one_k_point_ev": 1.807, "largest_force_left_ev_angstrom": 0.508, "structure_from_learned_potential": {"lattice_angstrom": [[9.567, 5.524, 0.0], [-9.567, 5.524, 0.0], [0.0, 0.0, 48.834]], "sites_fractional": [["Ga", 0.9983, 0.5035, 0.5762], ["Ga", 0.1818, 0.8418, 0.5753], ["Ga", 0.998, 0.9921, 0.5778], ["Ga", 0.1626, 0.3371, 0.5755], ["Ga", 0.3299, 0.6618, 0.5647], ["Ga", 0.3377, 0.1716, 0.5739], ["Ga", 0.4981, 0.502, 0.5744], ["Ga", 0.6674, 0.8303, 0.5653], ["Ga", 0.5119, 0.9953, 0.5739], ["Ga", 0.6653, 0.3286, 0.5773], ["Ga", 0.8262, 0.6587, 0.5759], ["Ga", 0.8371, 0.1705, 0.575], ["N", 0.1663, 0.6686, 0.561], ["N", 0.3459, 0.0058, 0.5614], ["N", 0.1624, 0.1649, 0.5634], ["N", 0.3305, 0.4956, 0.5598], ["N", 0.499, 0.8273, 0.5587], ["N", 0.5039, 0.3384, 0.5617], ["N", 0.6668, 0.6641, 0.56], ["N", 0.8353, 0.999, 0.5619], ["N", 0.6702, 0.1663, 0.5614], ["N", 0.8295, 0.4958, 0.5621], ["N", 0.0025, 0.8283, 0.5635], ["N", 0.9998, 0.3383, 0.5614], ["Ga", 0.1629, 0.6665, 0.5204], ["Ga", 0.3349, 0.001, 0.5214], ["Ga", 0.1659, 0.1663, 0.5224], ["Ga", 0.3329, 0.4964, 0.5198], ["Ga", 0.5, 0.8349, 0.5184], ["Ga", 0.5015, 0.3336, 0.5217], ["Ga", 0.6671, 0.6636, 0.52], ["Ga", 0.837, 0.0032, 0.5208], ["Ga", 0.6677, 0.1681, 0.5216], ["Ga", 0.8322, 0.4985, 0.5221], ["Ga", 0.9999, 0.8326, 0.5226], ["Ga", 0.0003, 0.3347, 0.5217], ["N", 0.0, 0.5, 0.5083], ["N", 0.1667, 0.8333, 0.5083], ["N", 0.0, 0.0, 0.5083], ["N", 0.1667, 0.3333, 0.5083], ["N", 0.3333, 0.6667, 0.5083], ["N", 0.3333, 0.1667, 0.5083], ["N", 0.5, 0.5, 0.5083], ["N", 0.6667, 0.8333, 0.5083], ["N", 0.5, 0.0, 0.5083], ["N", 0.6667, 0.3333, 0.5083], ["N", 0.8333, 0.6667, 0.5083], ["N", 0.8333, 0.1667, 0.5083], ["Ga", 0.0, 0.5, 0.4682], ["Ga", 0.1667, 0.8333, 0.4682], ["Ga", 0.0, 0.0, 0.4682], ["Ga", 0.1667, 0.3333, 0.4682], ["Ga", 0.3333, 0.6667, 0.4682], ["Ga", 0.3333, 0.1667, 0.4682], ["Ga", 0.5, 0.5, 0.4682], ["Ga", 0.6667, 0.8333, 0.4682], ["Ga", 0.5, 0.0, 0.4682], ["Ga", 0.6667, 0.3333, 0.4682], ["Ga", 0.8333, 0.6667, 0.4682], ["Ga", 0.8333, 0.1667, 0.4682], ["N", 0.1667, 0.6667, 0.4551], ["N", 0.3333, 1.0, 0.4551], ["N", 0.1667, 0.1667, 0.4551], ["N", 0.3333, 0.5, 0.4551], ["N", 0.5, 0.8333, 0.4551], ["N", 0.5, 0.3333, 0.4551], ["N", 0.6667, 0.6667, 0.4551], ["N", 0.8333, 1.0, 0.4551], ["N", 0.6667, 0.1667, 0.4551], ["N", 0.8333, 0.5, 0.4551], ["N", 0.0, 0.8333, 0.4551], ["N", 1.0, 0.3333, 0.4551], ["Ga", 0.1667, 0.6667, 0.415], ["Ga", 0.3333, 1.0, 0.415], ["Ga", 0.1667, 0.1667, 0.415], ["Ga", 0.3333, 0.5, 0.415], ["Ga", 0.5, 0.8333, 0.415], ["Ga", 0.5, 0.3333, 0.415], ["Ga", 0.6667, 0.6667, 0.415], ["Ga", 0.8333, 1.0, 0.415], ["Ga", 0.6667, 0.1667, 0.415], ["Ga", 0.8333, 0.5, 0.415], ["Ga", 0.0, 0.8333, 0.415], ["Ga", 1.0, 0.3333, 0.415], ["N", 0.0, 0.5, 0.4019], ["N", 0.1667, 0.8333, 0.4019], ["N", 0.0, 0.0, 0.4019], ["N", 0.1667, 0.3333, 0.4019], ["N", 0.3333, 0.6667, 0.4019], ["N", 0.3333, 0.1667, 0.4019], ["N", 0.5, 0.5, 0.4019], ["N", 0.6667, 0.8333, 0.4019], ["N", 0.5, 0.0, 0.4019], ["N", 0.6667, 0.3333, 0.4019], ["N", 0.8333, 0.6667, 0.4019], ["N", 0.8333, 0.1667, 0.4019], ["Ga", 0.0, 0.5, 0.3618], ["Ga", 0.1667, 0.8333, 0.3618], ["Ga", 0.0, 0.0, 0.3618], ["Ga", 0.1667, 0.3333, 0.3618], ["Ga", 0.3333, 0.6667, 0.3618], ["Ga", 0.3333, 0.1667, 0.3618], ["Ga", 0.5, 0.5, 0.3618], ["Ga", 0.6667, 0.8333, 0.3618], ["Ga", 0.5, 0.0, 0.3618], ["Ga", 0.6667, 0.3333, 0.3618], ["Ga", 0.8333, 0.6667, 0.3618], ["Ga", 0.8333, 0.1667, 0.3618], ["N", 0.1667, 0.6667, 0.3487], ["N", 0.3333, 1.0, 0.3487], ["N", 0.1667, 0.1667, 0.3487], ["N", 0.3333, 0.5, 0.3487], ["N", 0.5, 0.8333, 0.3487], ["N", 0.5, 0.3333, 0.3487], ["N", 0.6667, 0.6667, 0.3487], ["N", 0.8333, 1.0, 0.3487], ["N", 0.6667, 0.1667, 0.3487], ["N", 0.8333, 0.5, 0.3487], ["N", 0.0, 0.8333, 0.3487], ["N", 1.0, 0.3333, 0.3487], ["H", 0.3333, 1.0, 0.3278], ["H", 0.1667, 0.1667, 0.3278], ["H", 0.3333, 0.5, 0.3278], ["H", 0.5, 0.8333, 0.3278], ["H", 0.6667, 0.6667, 0.3278], ["H", 0.6667, 0.1667, 0.3278], ["H", 0.8333, 0.5, 0.3278], ["H", 0.0, 0.8333, 0.3278], ["H", 1.0, 0.3333, 0.3278], ["Ga", 0.9967, 0.4949, 0.9999], ["Ga", 0.1581, 0.8283, 0.012], ["Ga", 0.9895, 0.9943, 0.9985], ["Ga", 0.1671, 0.3371, 0.9999], ["Ga", 0.3277, 0.6747, 0.0011], ["Ga", 0.3171, 0.1539, 0.9996], ["Ga", 0.5004, 0.4989, 0.9982], ["Ga", 0.6553, 0.83, 0.9978], ["Ga", 0.4969, 0.0015, 0.0014], ["Ga", 0.6644, 0.3309, 1.0], ["Ga", 0.8324, 0.6588, 0.9977], ["Ga", 0.8281, 0.1648, 0.9995], ["N", 0.1586, 0.6611, 0.0155], ["N", 0.3274, 0.9964, 0.015], ["N", 0.1567, 0.1628, 0.0126], ["N", 0.3354, 0.5066, 0.0121], ["N", 0.4963, 0.835, 0.0138], ["N", 0.4899, 0.3257, 0.0115], ["N", 0.6669, 0.666, 0.0112], ["N", 0.824, 0.9948, 0.0123], ["N", 0.6637, 0.1659, 0.0137], ["N", 0.8308, 0.4967, 0.0134], ["N", 0.9914, 0.8303, 0.0134], ["N", 0.9972, 0.3295, 0.0132], ["Ga", 0.1659, 0.6626, 0.0552], ["Ga", 0.3361, 0.0029, 0.055], ["Ga", 0.1651, 0.1662, 0.0527], ["Ga", 0.3343, 0.5006, 0.0526], ["Ga", 0.5007, 0.8337, 0.0534], ["Ga", 0.4991, 0.3329, 0.0523], ["Ga", 0.6666, 0.6669, 0.0519], ["Ga", 0.8314, 0.9994, 0.0524], ["Ga", 0.6675, 0.1674, 0.0533], ["Ga", 0.8332, 0.4999, 0.053], ["Ga", 0.9946, 0.8331, 0.0543], ["Ga", 0.9994, 0.3322, 0.053], ["N", 0.0, 0.5, 0.0663], ["N", 0.1667, 0.8333, 0.0663], ["N", 0.0, 0.0, 0.0663], ["N", 0.1667, 0.3333, 0.0663], ["N", 0.3333, 0.6667, 0.0663], ["N", 0.3333, 0.1667, 0.0663], ["N", 0.5, 0.5, 0.0663], ["N", 0.6667, 0.8333, 0.0663], ["N", 0.5, 0.0, 0.0663], ["N", 0.6667, 0.3333, 0.0663], ["N", 0.8333, 0.6667, 0.0663], ["N", 0.8333, 0.1667, 0.0663], ["Ga", 0.0, 0.5, 0.1064], ["Ga", 0.1667, 0.8333, 0.1064], ["Ga", 0.0, 0.0, 0.1064], ["Ga", 0.1667, 0.3333, 0.1064], ["Ga", 0.3333, 0.6667, 0.1064], ["Ga", 0.3333, 0.1667, 0.1064], ["Ga", 0.5, 0.5, 0.1064], ["Ga", 0.6667, 0.8333, 0.1064], ["Ga", 0.5, 0.0, 0.1064], ["Ga", 0.6667, 0.3333, 0.1064], ["Ga", 0.8333, 0.6667, 0.1064], ["Ga", 0.8333, 0.1667, 0.1064], ["N", 0.1667, 0.6667, 0.1195], ["N", 0.3333, 1.0, 0.1195], ["N", 0.1667, 0.1667, 0.1195], ["N", 0.3333, 0.5, 0.1195], ["N", 0.5, 0.8333, 0.1195], ["N", 0.5, 0.3333, 0.1195], ["N", 0.6667, 0.6667, 0.1195], ["N", 0.8333, 1.0, 0.1195], ["N", 0.6667, 0.1667, 0.1195], ["N", 0.8333, 0.5, 0.1195], ["N", 0.0, 0.8333, 0.1195], ["N", 1.0, 0.3333, 0.1195], ["Ga", 0.1667, 0.6667, 0.1596], ["Ga", 0.3333, 1.0, 0.1596], ["Ga", 0.1667, 0.1667, 0.1596], ["Ga", 0.3333, 0.5, 0.1596], ["Ga", 0.5, 0.8333, 0.1596], ["Ga", 0.5, 0.3333, 0.1596], ["Ga", 0.6667, 0.6667, 0.1596], ["Ga", 0.8333, 1.0, 0.1596], ["Ga", 0.6667, 0.1667, 0.1596], ["Ga", 0.8333, 0.5, 0.1596], ["Ga", 0.0, 0.8333, 0.1596], ["Ga", 1.0, 0.3333, 0.1596], ["N", 0.0, 0.5, 0.1727], ["N", 0.1667, 0.8333, 0.1727], ["N", 0.0, 0.0, 0.1727], ["N", 0.1667, 0.3333, 0.1727], ["N", 0.3333, 0.6667, 0.1727], ["N", 0.3333, 0.1667, 0.1727], ["N", 0.5, 0.5, 0.1727], ["N", 0.6667, 0.8333, 0.1727], ["N", 0.5, 0.0, 0.1727], ["N", 0.6667, 0.3333, 0.1727], ["N", 0.8333, 0.6667, 0.1727], ["N", 0.8333, 0.1667, 0.1727], ["Ga", 0.0, 0.5, 0.2127], ["Ga", 0.1667, 0.8333, 0.2127], ["Ga", 0.0, 0.0, 0.2127], ["Ga", 0.1667, 0.3333, 0.2127], ["Ga", 0.3333, 0.6667, 0.2127], ["Ga", 0.3333, 0.1667, 0.2127], ["Ga", 0.5, 0.5, 0.2127], ["Ga", 0.6667, 0.8333, 0.2127], ["Ga", 0.5, 0.0, 0.2127], ["Ga", 0.6667, 0.3333, 0.2127], ["Ga", 0.8333, 0.6667, 0.2127], ["Ga", 0.8333, 0.1667, 0.2127], ["N", 0.1667, 0.6667, 0.2258], ["N", 0.3333, 1.0, 0.2258], ["N", 0.1667, 0.1667, 0.2258], ["N", 0.3333, 0.5, 0.2258], ["N", 0.5, 0.8333, 0.2258], ["N", 0.5, 0.3333, 0.2258], ["N", 0.6667, 0.6667, 0.2258], ["N", 0.8333, 1.0, 0.2258], ["N", 0.6667, 0.1667, 0.2258], ["N", 0.8333, 0.5, 0.2258], ["N", 0.0, 0.8333, 0.2258], ["N", 1.0, 0.3333, 0.2258], ["H", 0.3333, 1.0, 0.2467], ["H", 0.1667, 0.1667, 0.2467], ["H", 0.3333, 0.5, 0.2467], ["H", 0.5, 0.8333, 0.2467], ["H", 0.6667, 0.6667, 0.2467], ["H", 0.6667, 0.1667, 0.2467], ["H", 0.8333, 0.5, 0.2467], ["H", 0.0, 0.8333, 0.2467], ["H", 1.0, 0.3333, 0.2467], ["La", 0.0117, 0.7442, 0.6327], ["O", 0.6542, 0.6124, 0.7675], ["O", 0.858, 0.6564, 0.9604], ["O", 0.6187, 0.8151, 0.9599], ["O", 0.3128, 0.1395, 0.8932], ["O", 0.8227, 0.1633, 0.9616], ["O", 0.3747, 0.2045, 0.7095], ["La", 0.2227, 0.3438, 0.8117], ["La", 0.1709, 0.19, 0.6362], ["La", 0.6219, 0.7149, 0.7025], ["La", 0.57, 0.4255, 0.8002], ["O", 0.7997, 0.9869, 0.9114], ["La", 0.3414, 0.5804, 0.6393], ["O", 0.1327, 0.8192, 0.8429], ["O", 0.8133, 0.2421, 0.7916], ["O", 0.104, 0.1507, 0.8861], ["O", 0.5249, 0.2381, 0.6709], ["La", 0.7768, 0.7795, 0.9363], ["O", 0.1856, 0.6944, 0.7515], ["La", 0.6767, 0.3697, 0.7102], ["La", 0.1372, 0.4021, 0.8793], ["O", 0.3208, 0.9183, 0.773], ["O", 0.226, 0.863, 0.612], ["O", 0.686, 0.1327, 0.8513], ["La", 0.449, 0.6428, 0.7675], ["O", 0.463, 0.5667, 0.8209], ["O", 0.2943, 0.3353, 0.9094], ["B", 0.5676, 0.9997, 0.8512], ["O", 0.6465, 0.2998, 0.6146], ["O", 0.6702, 0.336, 0.9626], ["O", 0.1412, 0.8809, 0.7413], ["O", 0.8738, 0.5471, 0.7347], ["O", 0.7908, 0.6407, 0.613], ["O", 0.4385, 0.988, 0.8491], ["O", 0.1607, 0.4907, 0.7901], ["O", 0.0113, 0.2508, 0.8427], ["O", 0.9092, 0.8792, 0.8521], ["La", 0.8764, 0.36, 0.8306], ["La", 0.6038, 0.0743, 0.7701], ["La", 0.0891, 0.976, 0.701], ["O", 0.9809, 0.9693, 0.6156], ["O", 0.9626, 0.9714, 0.9611], ["La", 0.8776, 0.1229, 0.7124], ["O", 0.3827, 0.2723, 0.8365], ["B", 0.2211, 0.8313, 0.7542], ["O", 0.5679, 0.7507, 0.6591], ["O", 0.3516, 0.4006, 0.6602], ["O", 0.5857, 0.886, 0.8553], ["O", 0.1512, 0.5074, 0.668], ["La", 0.8796, 0.7259, 0.7582], ["La", 0.5338, 0.2363, 0.8667], ["O", 0.0035, 0.5366, 0.6131], ["La", 0.0112, 0.1762, 0.9383], ["La", 0.9251, 0.3466, 0.644], ["O", 0.8581, 0.8593, 0.7189], ["La", 0.2674, 0.777, 0.8772], ["O", 0.4062, 0.578, 0.7229], ["O", 0.0596, 0.7062, 0.9024], ["O", 0.1, 0.5519, 0.8488], ["O", 0.9617, 0.3277, 0.9068], ["La", 0.2416, 0.8685, 0.9475], ["O", 0.1453, 0.1003, 0.8007], ["O", 0.2839, 0.0812, 0.6669], ["B", 0.2391, 0.2073, 0.8964], ["O", 0.5288, 0.2399, 0.7732], ["La", 0.9017, 0.6754, 0.8658], ["O", 0.1917, 0.3557, 0.9625], ["La", 0.8651, 0.4607, 0.9336], ["O", 0.0543, 0.1502, 0.6775], ["O", 0.0196, 0.5028, 0.9632], ["O", 0.3542, 0.6154, 0.8898], ["La", 0.5429, 0.6553, 0.8629], ["O", 0.5899, 0.8675, 0.7545], ["La", 0.9572, 0.4149, 0.7607], ["O", 0.5492, 0.9575, 0.6094], ["O", 0.3495, 0.184, 0.6113], ["O", 0.3606, 0.3736, 0.775], ["O", 0.7761, 0.0991, 0.6693], ["O", 0.3074, 0.7082, 0.9645], ["La", 0.0671, 0.5973, 0.7008], ["O", 0.2817, 0.1027, 0.9627], ["La", 0.6277, 0.042, 0.9322], ["La", 0.1637, 0.0372, 0.8433], ["O", 0.0377, 0.3678, 0.7202], ["O", 0.7422, 0.2093, 0.7341], ["O", 0.1139, 0.1527, 0.7327], ["O", 0.5072, 0.4991, 0.9597], ["O", 0.8559, 0.1655, 0.6118], ["La", 0.7405, 0.9531, 0.6352], ["O", 0.0652, 0.7764, 0.6774], ["O", 0.7066, 0.6472, 0.8919], ["O", 0.7195, 0.4399, 0.844], ["O", 0.621, 0.2494, 0.9095], ["O", 0.4892, 0.5406, 0.6101], ["La", 0.8515, 0.0398, 0.8666], ["O", 0.8555, 0.4443, 0.6776], ["O", 0.3861, 0.9051, 0.9138], ["O", 0.4716, 0.0113, 0.9646], ["B", 0.3935, 0.1778, 0.683], ["La", 0.466, 0.2787, 0.9399], ["La", 0.2825, 0.1385, 0.7619], ["O", 0.9415, 0.5815, 0.795], ["La", 0.5973, 0.4626, 0.6412], ["O", 0.6478, 0.5383, 0.6874], ["La", 0.2414, 0.3618, 0.7056], ["La", 0.4482, 0.0721, 0.6328], ["O", 0.1692, 0.3731, 0.6124], ["La", 0.3583, 0.5642, 0.9411], ["La", 0.1674, 0.6923, 0.8067]]}, "structure_after_r2scan": {"lattice_angstrom": [[9.567, 5.524, 0.0], [-9.567, 5.524, 0.0], [0.0, 0.0, 48.834]], "sites_fractional": [["Ga", 0.9989, 0.501, 0.5769], ["Ga", 0.1815, 0.8419, 0.5756], ["Ga", 0.9984, 0.9923, 0.578], ["Ga", 0.1634, 0.3361, 0.5759], ["Ga", 0.3305, 0.6619, 0.5658], ["Ga", 0.3381, 0.1708, 0.5738], ["Ga", 0.4996, 0.5014, 0.5744], ["Ga", 0.667, 0.8293, 0.5666], ["Ga", 0.5119, 0.9944, 0.5738], ["Ga", 0.6656, 0.3288, 0.5773], ["Ga", 0.8288, 0.6602, 0.5765], ["Ga", 0.8368, 0.1703, 0.5755], ["N", 0.1666, 0.668, 0.5612], ["N", 0.3462, 0.005, 0.5613], ["N", 0.1632, 0.1648, 0.5631], ["N", 0.3313, 0.4958, 0.56], ["N", 0.4993, 0.8265, 0.5586], ["N", 0.5041, 0.3379, 0.5613], ["N", 0.6689, 0.6647, 0.5601], ["N", 0.8349, 0.9986, 0.5619], ["N", 0.6703, 0.1662, 0.5613], ["N", 0.8311, 0.4962, 0.5624], ["N", 0.0034, 0.8292, 0.5633], ["N", 0.0006, 0.3372, 0.5614], ["Ga", 0.1631, 0.6665, 0.5209], ["Ga", 0.3349, 0.0009, 0.5217], ["Ga", 0.1657, 0.1662, 0.5226], ["Ga", 0.3328, 0.4966, 0.5203], ["Ga", 0.5, 0.8345, 0.5188], ["Ga", 0.5016, 0.3336, 0.5219], ["Ga", 0.6676, 0.6642, 0.5205], ["Ga", 0.8367, 0.0029, 0.5213], ["Ga", 0.6678, 0.1683, 0.5219], ["Ga", 0.8324, 0.4987, 0.5226], ["Ga", 1.0, 0.8327, 0.5229], ["Ga", 0.0003, 0.3347, 0.522], ["N", 0.0, 0.5, 0.5083], ["N", 0.1667, 0.8333, 0.5083], ["N", 0.0, 0.0, 0.5083], ["N", 0.1667, 0.3333, 0.5083], ["N", 0.3333, 0.6667, 0.5083], ["N", 0.3333, 0.1667, 0.5083], ["N", 0.5, 0.5, 0.5083], ["N", 0.6667, 0.8333, 0.5083], ["N", 0.5, 0.0, 0.5083], ["N", 0.6667, 0.3333, 0.5083], ["N", 0.8333, 0.6667, 0.5083], ["N", 0.8333, 0.1667, 0.5083], ["Ga", 0.0, 0.5, 0.4682], ["Ga", 0.1667, 0.8333, 0.4682], ["Ga", 0.0, 0.0, 0.4682], ["Ga", 0.1667, 0.3333, 0.4682], ["Ga", 0.3333, 0.6667, 0.4682], ["Ga", 0.3333, 0.1667, 0.4682], ["Ga", 0.5, 0.5, 0.4682], ["Ga", 0.6667, 0.8333, 0.4682], ["Ga", 0.5, 0.0, 0.4682], ["Ga", 0.6667, 0.3333, 0.4682], ["Ga", 0.8333, 0.6667, 0.4682], ["Ga", 0.8333, 0.1667, 0.4682], ["N", 0.1667, 0.6667, 0.4551], ["N", 0.3333, 1.0, 0.4551], ["N", 0.1667, 0.1667, 0.4551], ["N", 0.3333, 0.5, 0.4551], ["N", 0.5, 0.8333, 0.4551], ["N", 0.5, 0.3333, 0.4551], ["N", 0.6667, 0.6667, 0.4551], ["N", 0.8333, 1.0, 0.4551], ["N", 0.6667, 0.1667, 0.4551], ["N", 0.8333, 0.5, 0.4551], ["N", 0.0, 0.8333, 0.4551], ["N", 1.0, 0.3333, 0.4551], ["Ga", 0.1667, 0.6667, 0.415], ["Ga", 0.3333, 1.0, 0.415], ["Ga", 0.1667, 0.1667, 0.415], ["Ga", 0.3333, 0.5, 0.415], ["Ga", 0.5, 0.8333, 0.415], ["Ga", 0.5, 0.3333, 0.415], ["Ga", 0.6667, 0.6667, 0.415], ["Ga", 0.8333, 1.0, 0.415], ["Ga", 0.6667, 0.1667, 0.415], ["Ga", 0.8333, 0.5, 0.415], ["Ga", 0.0, 0.8333, 0.415], ["Ga", 1.0, 0.3333, 0.415], ["N", 0.0, 0.5, 0.4019], ["N", 0.1667, 0.8333, 0.4019], ["N", 0.0, 0.0, 0.4019], ["N", 0.1667, 0.3333, 0.4019], ["N", 0.3333, 0.6667, 0.4019], ["N", 0.3333, 0.1667, 0.4019], ["N", 0.5, 0.5, 0.4019], ["N", 0.6667, 0.8333, 0.4019], ["N", 0.5, 0.0, 0.4019], ["N", 0.6667, 0.3333, 0.4019], ["N", 0.8333, 0.6667, 0.4019], ["N", 0.8333, 0.1667, 0.4019], ["Ga", 0.0, 0.5, 0.3618], ["Ga", 0.1667, 0.8333, 0.3618], ["Ga", 0.0, 0.0, 0.3618], ["Ga", 0.1667, 0.3333, 0.3618], ["Ga", 0.3333, 0.6667, 0.3618], ["Ga", 0.3333, 0.1667, 0.3618], ["Ga", 0.5, 0.5, 0.3618], ["Ga", 0.6667, 0.8333, 0.3618], ["Ga", 0.5, 0.0, 0.3618], ["Ga", 0.6667, 0.3333, 0.3618], ["Ga", 0.8333, 0.6667, 0.3618], ["Ga", 0.8333, 0.1667, 0.3618], ["N", 0.1667, 0.6667, 0.3487], ["N", 0.3333, 1.0, 0.3487], ["N", 0.1667, 0.1667, 0.3487], ["N", 0.3333, 0.5, 0.3487], ["N", 0.5, 0.8333, 0.3487], ["N", 0.5, 0.3333, 0.3487], ["N", 0.6667, 0.6667, 0.3487], ["N", 0.8333, 1.0, 0.3487], ["N", 0.6667, 0.1667, 0.3487], ["N", 0.8333, 0.5, 0.3487], ["N", 0.0, 0.8333, 0.3487], ["N", 1.0, 0.3333, 0.3487], ["H", 0.3333, 1.0, 0.3278], ["H", 0.1667, 0.1667, 0.3278], ["H", 0.3333, 0.5, 0.3278], ["H", 0.5, 0.8333, 0.3278], ["H", 0.6667, 0.6667, 0.3278], ["H", 0.6667, 0.1667, 0.3278], ["H", 0.8333, 0.5, 0.3278], ["H", 0.0, 0.8333, 0.3278], ["H", 1.0, 0.3333, 0.3278], ["Ga", 0.0039, 0.5025, 0.0004], ["Ga", 0.1632, 0.8315, 0.0109], ["Ga", 0.9924, 0.9936, 0.9989], ["Ga", 0.17, 0.3394, 0.0005], ["Ga", 0.3347, 0.6753, 0.0011], ["Ga", 0.319, 0.1551, 0.999], ["Ga", 0.5042, 0.4994, 0.9981], ["Ga", 0.6621, 0.8335, 0.9976], ["Ga", 0.5008, 0.0039, 0.0003], ["Ga", 0.6698, 0.3334, 0.0006], ["Ga", 0.8356, 0.6599, 0.9974], ["Ga", 0.8347, 0.1696, 0.9987], ["N", 0.1675, 0.6669, 0.0157], ["N", 0.3318, 0.9992, 0.0147], ["N", 0.1593, 0.1639, 0.0127], ["N", 0.3402, 0.5074, 0.0126], ["N", 0.5022, 0.8384, 0.0136], ["N", 0.4935, 0.3265, 0.0116], ["N", 0.6703, 0.6676, 0.0112], ["N", 0.8291, 0.9989, 0.0123], ["N", 0.6684, 0.1671, 0.0136], ["N", 0.8354, 0.4999, 0.0138], ["N", 0.9951, 0.8303, 0.0136], ["N", 0.0012, 0.3346, 0.0134], ["Ga", 0.1667, 0.6637, 0.055], ["Ga", 0.3365, 0.0031, 0.0545], ["Ga", 0.1654, 0.1663, 0.0526], ["Ga", 0.335, 0.5011, 0.0526], ["Ga", 0.5014, 0.8344, 0.053], ["Ga", 0.4991, 0.3329, 0.0521], ["Ga", 0.6671, 0.6672, 0.0517], ["Ga", 0.8318, 0.9999, 0.0522], ["Ga", 0.668, 0.1671, 0.053], ["Ga", 0.8336, 0.5004, 0.053], ["Ga", 0.9954, 0.8329, 0.0539], ["Ga", 0.9996, 0.3325, 0.0529], ["N", 0.0, 0.5, 0.0663], ["N", 0.1667, 0.8333, 0.0663], ["N", 0.0, 0.0, 0.0663], ["N", 0.1667, 0.3333, 0.0663], ["N", 0.3333, 0.6667, 0.0663], ["N", 0.3333, 0.1667, 0.0663], ["N", 0.5, 0.5, 0.0663], ["N", 0.6667, 0.8333, 0.0663], ["N", 0.5, 0.0, 0.0663], ["N", 0.6667, 0.3333, 0.0663], ["N", 0.8333, 0.6667, 0.0663], ["N", 0.8333, 0.1667, 0.0663], ["Ga", 0.0, 0.5, 0.1064], ["Ga", 0.1667, 0.8333, 0.1064], ["Ga", 0.0, 0.0, 0.1064], ["Ga", 0.1667, 0.3333, 0.1064], ["Ga", 0.3333, 0.6667, 0.1064], ["Ga", 0.3333, 0.1667, 0.1064], ["Ga", 0.5, 0.5, 0.1064], ["Ga", 0.6667, 0.8333, 0.1064], ["Ga", 0.5, 0.0, 0.1064], ["Ga", 0.6667, 0.3333, 0.1064], ["Ga", 0.8333, 0.6667, 0.1064], ["Ga", 0.8333, 0.1667, 0.1064], ["N", 0.1667, 0.6667, 0.1195], ["N", 0.3333, 1.0, 0.1195], ["N", 0.1667, 0.1667, 0.1195], ["N", 0.3333, 0.5, 0.1195], ["N", 0.5, 0.8333, 0.1195], ["N", 0.5, 0.3333, 0.1195], ["N", 0.6667, 0.6667, 0.1195], ["N", 0.8333, 1.0, 0.1195], ["N", 0.6667, 0.1667, 0.1195], ["N", 0.8333, 0.5, 0.1195], ["N", 0.0, 0.8333, 0.1195], ["N", 1.0, 0.3333, 0.1195], ["Ga", 0.1667, 0.6667, 0.1596], ["Ga", 0.3333, 1.0, 0.1596], ["Ga", 0.1667, 0.1667, 0.1596], ["Ga", 0.3333, 0.5, 0.1596], ["Ga", 0.5, 0.8333, 0.1596], ["Ga", 0.5, 0.3333, 0.1596], ["Ga", 0.6667, 0.6667, 0.1596], ["Ga", 0.8333, 1.0, 0.1596], ["Ga", 0.6667, 0.1667, 0.1596], ["Ga", 0.8333, 0.5, 0.1596], ["Ga", 0.0, 0.8333, 0.1596], ["Ga", 1.0, 0.3333, 0.1596], ["N", 0.0, 0.5, 0.1727], ["N", 0.1667, 0.8333, 0.1727], ["N", 0.0, 0.0, 0.1727], ["N", 0.1667, 0.3333, 0.1727], ["N", 0.3333, 0.6667, 0.1727], ["N", 0.3333, 0.1667, 0.1727], ["N", 0.5, 0.5, 0.1727], ["N", 0.6667, 0.8333, 0.1727], ["N", 0.5, 0.0, 0.1727], ["N", 0.6667, 0.3333, 0.1727], ["N", 0.8333, 0.6667, 0.1727], ["N", 0.8333, 0.1667, 0.1727], ["Ga", 0.0, 0.5, 0.2127], ["Ga", 0.1667, 0.8333, 0.2127], ["Ga", 0.0, 0.0, 0.2127], ["Ga", 0.1667, 0.3333, 0.2127], ["Ga", 0.3333, 0.6667, 0.2127], ["Ga", 0.3333, 0.1667, 0.2127], ["Ga", 0.5, 0.5, 0.2127], ["Ga", 0.6667, 0.8333, 0.2127], ["Ga", 0.5, 0.0, 0.2127], ["Ga", 0.6667, 0.3333, 0.2127], ["Ga", 0.8333, 0.6667, 0.2127], ["Ga", 0.8333, 0.1667, 0.2127], ["N", 0.1667, 0.6667, 0.2258], ["N", 0.3333, 1.0, 0.2258], ["N", 0.1667, 0.1667, 0.2258], ["N", 0.3333, 0.5, 0.2258], ["N", 0.5, 0.8333, 0.2258], ["N", 0.5, 0.3333, 0.2258], ["N", 0.6667, 0.6667, 0.2258], ["N", 0.8333, 1.0, 0.2258], ["N", 0.6667, 0.1667, 0.2258], ["N", 0.8333, 0.5, 0.2258], ["N", 0.0, 0.8333, 0.2258], ["N", 1.0, 0.3333, 0.2258], ["H", 0.3333, 1.0, 0.2467], ["H", 0.1667, 0.1667, 0.2467], ["H", 0.3333, 0.5, 0.2467], ["H", 0.5, 0.8333, 0.2467], ["H", 0.6667, 0.6667, 0.2467], ["H", 0.6667, 0.1667, 0.2467], ["H", 0.8333, 0.5, 0.2467], ["H", 0.0, 0.8333, 0.2467], ["H", 1.0, 0.3333, 0.2467], ["La", 0.0164, 0.7289, 0.6344], ["O", 0.6878, 0.6265, 0.7783], ["O", 0.8565, 0.6536, 0.9603], ["O", 0.637, 0.8264, 0.9598], ["O", 0.3486, 0.1539, 0.891], ["O", 0.8421, 0.1784, 0.961], ["O", 0.381, 0.2084, 0.7084], ["La", 0.2532, 0.3495, 0.8116], ["La", 0.1741, 0.1863, 0.6366], ["La", 0.6357, 0.7233, 0.7018], ["La", 0.6166, 0.4064, 0.7963], ["O", 0.8234, 0.9914, 0.9121], ["La", 0.347, 0.5786, 0.6393], ["O", 0.1741, 0.8155, 0.8413], ["O", 0.7679, 0.2612, 0.7931], ["O", 0.1214, 0.1315, 0.8885], ["O", 0.5328, 0.2386, 0.6706], ["La", 0.7832, 0.7745, 0.935], ["O", 0.1974, 0.6848, 0.7529], ["La", 0.6757, 0.3635, 0.7112], ["La", 0.1574, 0.3912, 0.8786], ["O", 0.3429, 0.9129, 0.7723], ["O", 0.2241, 0.8612, 0.6121], ["O", 0.7226, 0.1239, 0.8546], ["La", 0.4918, 0.6506, 0.769], ["O", 0.4118, 0.6038, 0.8183], ["O", 0.3016, 0.3212, 0.9125], ["B", 0.5982, 0.9973, 0.8532], ["O", 0.6431, 0.3003, 0.6142], ["O", 0.6838, 0.3408, 0.9637], ["O", 0.1603, 0.8755, 0.7413], ["O", 0.8712, 0.5431, 0.7359], ["O", 0.7997, 0.6451, 0.6136], ["O", 0.4756, 0.0003, 0.8508], ["O", 0.0985, 0.4304, 0.7966], ["O", 0.036, 0.2277, 0.8437], ["O", 0.961, 0.883, 0.8486], ["La", 0.904, 0.3399, 0.831], ["La", 0.6056, 0.0652, 0.7666], ["La", 0.103, 0.9743, 0.7014], ["O", 0.9802, 0.9735, 0.6154], ["O", 0.9645, 0.9622, 0.962], ["La", 0.8907, 0.1153, 0.7136], ["O", 0.4569, 0.3503, 0.8375], ["B", 0.2375, 0.824, 0.7549], ["O", 0.5711, 0.7489, 0.6582], ["O", 0.3609, 0.4002, 0.6598], ["O", 0.6014, 0.8741, 0.8563], ["O", 0.1653, 0.5079, 0.6701], ["La", 0.9071, 0.7313, 0.7608], ["La", 0.5756, 0.25, 0.8669], ["O", 0.0087, 0.5284, 0.6137], ["La", 0.0332, 0.1679, 0.9382], ["La", 0.9387, 0.3404, 0.6467], ["O", 0.8729, 0.8684, 0.7175], ["La", 0.309, 0.7742, 0.8751], ["O", 0.4326, 0.5763, 0.7247], ["O", 0.1064, 0.7314, 0.9025], ["O", 0.1043, 0.5429, 0.8524], ["O", 0.0083, 0.3443, 0.9107], ["La", 0.245, 0.8463, 0.9443], ["O", 0.2081, 0.1164, 0.8032], ["O", 0.2918, 0.0815, 0.6663], ["B", 0.2586, 0.2008, 0.8974], ["O", 0.547, 0.248, 0.7605], ["La", 0.9412, 0.6732, 0.8642], ["O", 0.192, 0.3585, 0.9636], ["La", 0.8794, 0.4423, 0.9348], ["O", 0.0684, 0.1547, 0.6785], ["O", 0.0408, 0.5379, 0.9645], ["O", 0.3798, 0.599, 0.8881], ["La", 0.5502, 0.6297, 0.8574], ["O", 0.6243, 0.8761, 0.7515], ["La", 0.9472, 0.4059, 0.7609], ["O", 0.5472, 0.9546, 0.609], ["O", 0.3483, 0.1796, 0.6108], ["O", 0.4008, 0.3874, 0.7766], ["O", 0.785, 0.0913, 0.6695], ["O", 0.326, 0.7061, 0.9643], ["La", 0.0734, 0.5944, 0.7025], ["O", 0.2845, 0.1068, 0.9623], ["La", 0.6427, 0.0318, 0.9327], ["La", 0.1986, 0.03, 0.8445], ["O", 0.0493, 0.3675, 0.7221], ["O", 0.7572, 0.2057, 0.7336], ["O", 0.1264, 0.1514, 0.7346], ["O", 0.5102, 0.4943, 0.9598], ["O", 0.8543, 0.1682, 0.6121], ["La", 0.7444, 0.9515, 0.6348], ["O", 0.0802, 0.776, 0.6783], ["O", 0.7397, 0.678, 0.8868], ["O", 0.7686, 0.4426, 0.8466], ["O", 0.6482, 0.2553, 0.9101], ["O", 0.4968, 0.544, 0.6097], ["La", 0.8721, 0.0117, 0.8668], ["O", 0.8687, 0.4449, 0.6777], ["O", 0.4099, 0.8887, 0.9138], ["O", 0.4818, 0.0204, 0.9636], ["B", 0.4006, 0.1797, 0.6823], ["La", 0.4802, 0.2691, 0.9404], ["La", 0.3015, 0.1443, 0.7598], ["O", 0.9654, 0.6073, 0.7935], ["La", 0.6033, 0.4658, 0.6423], ["O", 0.6584, 0.5401, 0.6877], ["La", 0.2524, 0.3678, 0.7057], ["La", 0.454, 0.0754, 0.6323], ["O", 0.1719, 0.3702, 0.6126], ["La", 0.3592, 0.551, 0.9399], ["La", 0.187, 0.671, 0.8068]]}, "definitions": "The barrier for holes is the channel's valence edge less the insulator's, and that for electrons is the insulator's conduction edge less the channel's. By our own rule, the glass's valence edge passes over one filled level for every 20 anions, which in oxides usually puts it 0.2 to 0.7 eV under the highest, and with nitrogen can put it further. Its conduction edge passes over up to as many empty levels that are spread over fewer than ten atoms.", "run_times": ["r²SCAN and HSE06 on the channel's crystal (4 atoms): 11 s on 16 vCPUs (Intel Xeon).", "melt, quench and vibrations of the glass with PET-MAD, 6 runs (95 atoms): 831 to 1,087 s each on 4 vCPUs (Intel Xeon).", "r²SCAN relaxation of the glass in the DFT code, 6 runs (95 atoms): 222 to 723 s each on 16 vCPUs (AMD EPYC, Intel Xeon).", "levels of the glass in the DFT code, once with HSE06 and twice with dielectric-dependent PBE0, 6 runs (95 atoms): 248 to 465 s each on 16 vCPUs (AMD EPYC, Intel Xeon).", "melt and quench of the insulator on the channel with PET-MAD, 10 runs (277 atoms): 621 to 2,368 s each on 16 vCPUs (AMD EPYC, Intel Xeon).", "r²SCAN relaxation of the stack in the DFT code, 10 runs (367 atoms): 546 to 1,194 s each on 16 vCPUs (AMD EPYC, Intel Xeon)."]}